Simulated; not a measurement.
{"material": "amorphous SiO₂/largely crystalline HfO₂ with an oxide layer of 50% Ba and 50% Yb", "family": "dipole layers between amorphous silica and largely crystalline hafnia", "design": {"dopant": "Ba", "codopant": "Yb", "share": 50}, "added_cations_1e14_per_cm2": {"Ba": 3.63, "Yb": 3.63}, "method": "Learned potentials made this structure. NEP89 quenched the two films, and PET-MAD relaxed them, and then, with every mass set to 25 u, melted the middle of the stack at 5000 K, held it at 3200 K for 4.5 ps, cooled it to 1400 K in 9 ps and then to 100 K, and relaxed it. r²SCAN in VASP at 420 eV (PAW, Γ point, dipole correction) then relaxed it for up to 12 steps, towards 0.12 eV/Å. Atoms tagged 0 stayed where the potentials put them, and those tagged 2 moved as one body. A threshold shift is the vacuum step of a blank, which is the same stack with a layer of HfO₂, less this stack's. The learned potential is poor for open 4f shells, so it melted Lu in place of Yb, and only the DFT relaxation tells the two apart. There Yb is trivalent, with its 4f electrons held in the core, so their levels are left out of the gap. Our DFT code has no PAW file of Eu, Gd or Yb with 4f in the core, so VASP calculated these cells. The undoped ones are our DFT code's.", "check_against_measurements": "This method missed its check: for six elements, differences between mean shifts were 0.32 V off, where 0.25 was allowed and predicting no change gives 0.44. That supports a large change's direction, and not its size. The other quantities are unchecked. No measured shift was compared for Ba. No measured shift was compared for Yb.", "limits": "There is no silicon channel, gate metal or fixed charge, and the layer was put at the interface by hand. The potentials have no explicit long-range electrostatics. PET-MAD's energies favour large dipoles more than r²SCAN's do, so it probably exaggerates differences between layers. The slab's free faces can set its gap. The melt's height is fixed by an assumed volume for each oxide, which the added thickness mostly repeats.", "note": "This is one small glass. Its step scatters from glass to glass by 0.6 to 1.2 V, depending on the layer, so only the mean of many is a prediction. A state's shares are of its weight inside VASP's PAW spheres, and another division would give other shares.", "zero_of_the_shifts": "The blank only adds HfO₂ to HfO₂, which should shift nothing, yet its vacuum step lies 0.26 ± 0.05 V from that of the stack with no layer, for an unknown cause. So the zero of these shifts is unsure by about that much, and those from the blank were mostly more negative than the measured ones.", "threshold_shift_of_all_cells_V": {"mean": -0.922, "standard_error": 0.08, "cells": 127, "mean_from_the_stack_with_no_layer": -0.654}, "r2SCAN": {"vacuum_step_hafnia_less_silica_eV": -2.172, "slab_gap_eV": 3.831, "highest_filled_state_shares": {"O": 0.84, "Si": 0.01, "Hf": 0.0, "Yb": 0.15, "Ba": 0.0}, "lowest_empty_state_shares": {"O": 0.14, "Si": 0.0, "Hf": 0.85, "Yb": 0.0, "Ba": 0.0}, "threshold_shift_V": 1.07, "largest_force_left_eV_per_angstrom": 0.335, "dopants": {"Ba": {"effective_coordination_number": 5.37, "oxygen_bond_angstrom": 2.712, "share_of_its_oxygens_on_Si": 0.7, "share_of_its_oxygens_on_Hf": 0.48}, "Yb": {"effective_coordination_number": 4.9, "oxygen_bond_angstrom": 2.195, "share_of_its_oxygens_on_Si": 0.69, "share_of_its_oxygens_on_Hf": 0.31}}, "Si_O_Si_bridges": 39, "oxygens_on_one_Si": 18, "O_O_bonds": 0}, "structure_from_the_learned_potentials": {"cell_angstrom": [10.5, 10.5, 29.0], "elements": "O Si O Si O O Si Si O Si O Si O O O O Si O O O O Si Si O O O Si O O O O O Si O O O O Si O O O O Si O O Si Si Si O O O Si O O Si O O O O O O Si Si O O O O O Si Si Si Si O O O O O Hf O Hf O Hf O O O O Hf O O O Hf O O O Hf Hf O O O O O Hf O O O Hf O O O O O Hf Hf Hf Hf Hf Hf O O Hf O O O O Hf Hf O Hf O O Hf O Hf O O O O Hf Hf Hf O O O O O O Yb Yb O Ba Ba O Yb O Yb O O Ba O O Ba O", "tags": "110001111000001110101000011001101010100010010100000011001001111111111100121211121111221212211211111221221222122112122122212212122222111122121211111111111111111111", "positions_angstrom": [[10.44, 2.037, 12.011], [7.691, 4.551, 11.331], [5.775, 4.204, 5.373], [0.482, 7.724, 6.016], [7.397, 4.171, 7.383], [8.788, 3.525, 10.688], [6.711, 0.286, 11.375], [1.699, 7.94, 12.54], [7.212, 2.801, 17.471], [7.151, 4.893, 5.936], [1.87, 5.605, 8.252], [2.647, 4.184, 8.262], [4.549, 8.046, 6.274], [10.038, 4.964, 7.248], [6.685, 2.479, 9.387], [6.899, 5.156, 10.052], [6.338, 6.598, 9.663], [0.224, 9.252, 5.472], [7.578, 7.634, 9.524], [6.677, 8.81, 7.387], [4.438, 0.331, 8.195], [1.114, 0.074, 5.925], [10.056, 5.0, 5.617], [2.691, 8.866, 8.178], [0.391, 0.531, 7.293], [0.783, 4.632, 11.884], [0.906, 3.191, 12.668], [0.072, 7.45, 7.592], [1.223, 1.496, 5.144], [10.252, 5.92, 9.784], [8.079, 1.188, 11.594], [8.544, 4.627, 5.112], [3.511, 9.919, 9.101], [0.797, 4.043, 5.136], [0.373, 3.425, 14.187], [3.434, 2.932, 5.428], [6.978, 10.074, 9.905], [5.918, 7.465, 6.905], [4.088, 4.281, 7.527], [10.306, 6.548, 5.134], [4.45, 8.909, 9.976], [8.363, 1.619, 7.478], [0.286, 5.98, 8.272], [8.766, 5.656, 11.975], [2.669, 10.062, 5.978], [6.97, 1.388, 16.629], [9.507, 0.617, 8.1], [7.537, 9.067, 8.733], [5.611, 6.534, 8.198], [2.092, 7.518, 5.964], [8.942, 9.605, 8.205], [4.738, 3.371, 6.33], [6.662, 4.193, 12.492], [9.82, 1.255, 9.573], [7.131, 2.637, 7.868], [1.788, 3.089, 7.39], [1.449, 9.531, 12.498], [5.706, 2.26, 7.101], [6.842, 6.506, 5.968], [9.491, 4.004, 16.291], [6.869, 9.919, 12.749], [0.527, 4.047, 15.698], [4.294, 8.096, 11.333], [5.381, 6.888, 11.009], [2.402, 2.632, 12.615], [2.81, 0.447, 10.136], [2.852, 7.314, 11.485], [3.129, 3.614, 9.707], [9.252, 2.007, 10.87], [10.284, 5.851, 11.402], [1.808, 2.898, 5.752], [3.081, 8.616, 6.612], [0.759, 7.624, 17.866], [2.023, 8.932, 23.884], [5.464, 4.457, 16.091], [5.523, 8.93, 23.88], [8.067, 0.839, 15.621], [0.302, 6.617, 19.677], [8.981, 5.192, 20.186], [3.774, 2.533, 23.446], [2.103, 0.083, 20.23], [3.866, 1.498, 19.707], [3.706, 5.346, 18.185], [5.506, 5.675, 20.149], [3.776, 4.002, 22.055], [7.275, 4.001, 22.064], [5.463, 4.189, 17.948], [2.032, 6.489, 23.828], [9.142, 7.68, 19.637], [0.273, 4.005, 22.067], [7.273, 2.528, 23.45], [5.662, 2.686, 19.713], [5.501, 0.138, 20.17], [9.023, 6.488, 23.835], [3.642, 6.608, 19.795], [2.145, 4.049, 18.344], [2.246, 9.242, 16.432], [5.47, 1.236, 16.022], [3.701, 0.216, 18.112], [2.027, 3.681, 23.876], [7.277, 1.276, 21.864], [5.398, 9.346, 17.924], [3.782, 6.53, 21.87], [0.266, 1.279, 21.869], [3.915, 8.146, 18.55], [5.526, 5.12, 22.352], [0.271, 9.251, 22.07], [7.276, 6.529, 21.873], [10.005, 8.298, 15.247], [3.772, 9.25, 22.063], [9.021, 3.68, 23.884], [8.925, 4.111, 18.265], [1.212, 7.607, 15.76], [3.775, 7.782, 23.456], [2.047, 9.221, 18.473], [0.273, 7.784, 23.463], [9.023, 5.121, 22.36], [2.086, 5.26, 20.186], [5.525, 1.237, 23.816], [7.274, 7.781, 23.46], [3.772, 1.276, 21.864], [8.959, 0.152, 20.254], [7.276, 9.248, 22.065], [5.525, 6.486, 23.829], [0.24, 1.175, 19.772], [0.272, 2.533, 23.454], [6.659, 8.147, 18.806], [5.524, 10.364, 22.347], [0.275, 6.531, 21.878], [9.021, 8.932, 23.888], [2.022, 10.368, 22.352], [5.521, 3.678, 23.876], [7.414, 6.622, 19.781], [5.769, 8.88, 16.09], [1.124, 5.528, 15.782], [9.114, 2.458, 19.332], [2.022, 1.241, 23.82], [9.022, 10.368, 22.353], [7.232, 1.381, 19.77], [2.026, 5.121, 22.354], [1.874, 2.533, 19.6], [9.02, 1.238, 23.827], [2.129, 7.395, 13.978], [3.84, 2.79, 17.964], [6.956, 0.365, 17.987], [0.307, 7.238, 12.02], [3.017, 0.486, 12.288], [3.27, 1.338, 16.267], [1.565, 3.051, 16.547], [3.969, 4.642, 11.952], [9.421, 10.234, 13.618], [5.273, 1.075, 11.374], [5.403, 10.002, 14.348], [3.592, 0.609, 14.348], [4.637, 1.945, 9.436], [1.926, 7.82, 20.062], [0.283, 4.924, 18.391], [8.937, 9.125, 17.468], [7.318, 5.34, 18.135], [4.356, 9.047, 12.621], [7.435, 5.059, 14.839], [0.489, 0.061, 18.197]]}, "structure_after_r2SCAN": {"cell_angstrom": [10.5, 10.5, 29.0], "elements": "O Si O Si O O Si Si O Si O Si O O O O Si O O O O Si Si O O O Si O O O O O Si O O O O Si O O O O Si O O Si Si Si O O O Si O O Si O O O O O O Si Si O O O O O Si Si Si Si O O O O O Hf O Hf O Hf O O O O Hf O O O Hf O O O Hf Hf O O O O O Hf O O O Hf O O O O O Hf Hf Hf Hf Hf Hf O O Hf O O O O Hf Hf O Hf O O Hf O Hf O O O O Hf Hf Hf O O O O O O Yb Yb O Ba Ba O Yb O Yb O O Ba O O Ba O", "tags": "110001111000001110101000011001101010100010010100000011001001111111111100121211121111221212211211111221221222122112122122212212122222111122121211111111111111111111", "positions_angstrom": [[10.51, 1.821, 11.966], [7.741, 4.425, 11.22], [5.775, 4.204, 5.373], [0.482, 7.724, 6.016], [7.397, 4.171, 7.383], [8.874, 3.389, 10.657], [6.739, 0.189, 11.391], [1.845, 7.665, 12.481], [7.495, 2.083, 17.357], [7.151, 4.893, 5.936], [1.87, 5.605, 8.252], [2.647, 4.184, 8.262], [4.549, 8.046, 6.274], [10.038, 4.964, 7.248], [6.678, 2.486, 9.392], [7.13, 5.143, 9.917], [6.424, 6.53, 9.607], [0.224, 9.252, 5.472], [7.598, 7.645, 9.528], [6.677, 8.81, 7.387], [4.479, 0.334, 8.221], [1.114, 0.074, 5.925], [10.056, 5.0, 5.617], [2.691, 8.866, 8.178], [0.391, 0.531, 7.293], [0.837, 4.424, 11.867], [1.021, 2.947, 12.572], [0.072, 7.45, 7.592], [1.223, 1.496, 5.144], [10.279, 5.848, 9.797], [8.088, 1.113, 11.686], [8.544, 4.627, 5.112], [3.576, 9.862, 9.09], [0.797, 4.043, 5.136], [0.518, 3.049, 14.108], [3.434, 2.932, 5.428], [7.002, 10.093, 9.886], [5.918, 7.465, 6.905], [4.088, 4.281, 7.527], [10.306, 6.548, 5.134], [4.555, 8.804, 9.875], [8.363, 1.619, 7.478], [0.286, 5.98, 8.272], [8.821, 5.453, 11.994], [2.669, 10.062, 5.978], [7.209, 0.674, 16.534], [9.507, 0.617, 8.1], [7.537, 9.067, 8.733], [5.611, 6.534, 8.198], [2.092, 7.518, 5.964], [8.942, 9.605, 8.205], [4.738, 3.371, 6.33], [6.621, 3.966, 12.255], [9.831, 1.134, 9.597], [7.131, 2.637, 7.868], [1.788, 3.089, 7.39], [1.619, 9.254, 12.589], [5.706, 2.26, 7.101], [6.842, 6.506, 5.968], [9.808, 3.359, 16.26], [6.94, 9.666, 12.646], [0.82, 3.515, 15.638], [4.34, 7.912, 11.172], [5.426, 6.704, 10.927], [2.528, 2.418, 12.504], [2.87, 0.31, 10.183], [2.872, 7.173, 11.26], [3.129, 3.593, 9.705], [9.276, 1.865, 10.894], [10.334, 5.662, 11.407], [1.808, 2.898, 5.752], [3.081, 8.616, 6.612], [1.073, 6.96, 17.721], [2.319, 8.128, 23.719], [5.689, 3.684, 16.013], [5.819, 8.126, 23.715], [8.271, 0.281, 15.414], [0.607, 5.887, 19.523], [9.266, 4.429, 20.056], [4.07, 1.729, 23.281], [2.367, -0.704, 20.096], [4.196, 0.754, 19.594], [3.981, 4.611, 18.062], [5.794, 4.891, 20.002], [4.072, 3.198, 21.89], [7.572, 3.197, 21.899], [5.744, 3.466, 17.856], [2.328, 5.685, 23.664], [9.433, 6.898, 19.472], [0.569, 3.201, 21.903], [7.569, 1.724, 23.286], [5.981, 1.9, 19.584], [5.82, -0.642, 20.027], [9.319, 5.684, 23.671], [3.947, 5.86, 19.65], [2.436, 3.312, 18.269], [2.64, 8.614, 16.328], [5.686, 0.55, 15.992], [4.026, -0.522, 18.048], [2.323, 2.877, 23.711], [7.573, 0.472, 21.7], [5.685, 8.605, 17.801], [4.078, 5.726, 21.705], [0.562, 0.475, 21.705], [4.214, 7.41, 18.432], [5.822, 4.316, 22.187], [0.567, 8.447, 21.906], [7.572, 5.725, 21.709], [10.409, 7.822, 15.126], [4.068, 8.446, 21.899], [9.317, 2.876, 23.719], [9.209, 3.379, 18.183], [1.563, 7.039, 15.612], [4.071, 6.978, 23.292], [2.37, 8.488, 18.37], [0.569, 6.98, 23.299], [9.319, 4.316, 22.195], [2.395, 4.505, 20.058], [5.821, 0.432, 23.651], [7.57, 6.977, 23.295], [4.068, 0.472, 21.7], [9.263, -0.632, 20.09], [7.572, 8.444, 21.901], [5.821, 5.682, 23.665], [0.542, 0.428, 19.624], [0.568, 1.728, 23.289], [6.951, 7.376, 18.636], [5.82, 9.56, 22.182], [0.572, 5.727, 21.714], [9.317, 8.128, 23.723], [2.318, 9.564, 22.188], [5.817, 2.874, 23.712], [7.694, 5.867, 19.629], [5.978, 8.248, 15.95], [1.474, 4.976, 15.707], [9.408, 1.687, 19.193], [2.318, 0.436, 23.656], [9.318, 9.564, 22.189], [7.554, 0.594, 19.637], [2.322, 4.317, 22.189], [2.154, 1.762, 19.482], [9.316, 0.434, 23.662], [2.414, 6.885, 13.776], [4.11, 2.064, 17.908], [7.274, -0.391, 17.84], [0.374, 7.037, 12.075], [3.154, 0.287, 12.293], [3.424, 0.642, 16.25], [1.85, 2.452, 16.419], [3.953, 4.611, 12.076], [9.546, 9.582, 13.397], [5.297, 0.956, 11.437], [5.543, 9.464, 14.274], [3.784, 0.193, 14.317], [4.638, 1.939, 9.498], [2.233, 7.052, 19.924], [0.587, 4.196, 18.298], [9.253, 8.385, 17.334], [7.595, 4.575, 18.044], [4.428, 8.764, 12.519], [7.67, 3.418, 14.567], [0.837, -0.631, 18.023]]}, "run_times": ["melt and quench of 2 cells with the learned potential PET-MAD, 64 runs (162 atoms): 2,030 to 5,521 s each on 4 vCPUs (AMD EPYC, Intel Xeon).", "r²SCAN relaxation in VASP, 128 runs (162 atoms): 865 to 6,816 s each on 16 vCPUs (AMD EPYC, Intel Xeon).", "HSE06 single point in VASP, 4 runs (162 atoms): 1,138 to 2,024 s each on 16 vCPUs (AMD EPYC, Intel Xeon)."]}